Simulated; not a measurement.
{"formula": "CsGa(SeO4)2", "space_group": "P-3", "property": "refractive index and optical absorption", "method": {"name": "r²SCAN by independent particles, moved to HSE06's gap, without excitons, local fields, phonons or spin–orbit coupling", "program": "dft", "known_error": "In our tests on 54 crystals with direct gaps over 1.2 eV, it missed the refractive index measured below the gap by 3% on average, while Abbe numbers were about a quarter too high, and absorption near the edge was often only half the measured."}, "notes": ["The remaining notes are on the crystal's structure and ground state.", "The gap in r²SCAN is typically 20 to 30% too narrow, by our tests."], "structure": {"cell": {"a": 4.98, "c": 9.105}, "sites": [["Cs", "1a", 0, 0, 0], ["Ga", "1b", 0, 0, 0.5], ["Se", "2d", "1/3", "2/3", 0.3141], ["O", "2d", "1/3", "2/3", 0.1364], ["O", "6g", 0.0377, 0.3344, 0.3716]], "relaxed_in": "r²SCAN", "starting_structure": "a calculated one, made by putting other elements into a structure from the Materials Project or the Crystallography Open Database and relaxing it with the learned potential PET-OMat"}, "values": {"refractive_index_at_long_wavelengths": 1.68, "electronic_permittivity": 2.82, "refractive_index_at_589_nm": 1.7, "refractive_index_at_589_nm_by_polarisation": {"across c": 1.7, "along c": 1.69}, "birefringence_at_long_wavelengths": 0.01, "birefringence_at_589_nm": 0.011, "abbe_number": 51, "onset_of_direct_absorption_at_1_per_μm_eV": 5.88, "onset_above_band_gap_eV": 0.56, "onset_of_direct_absorption_at_10_per_μm_eV": 6.44, "direct_absorption_at_589_nm_per_μm": 0, "efficiency_of_an_ideal_solar_cell_0.5_μm_thick_by_direct_absorption_percent": 0.0}, "ground_state": {"method": "r²SCAN", "program": "dft", "energy_above_hull_meV_per_atom": 0, "magnetic_order": "none"}, "notes_on_the_results": {"notes": ["Every transition is moved up by 1.29 eV, which makes the least direct gap 5.45 eV, as in HSE06. The band gap in HSE06 is 5.32 eV, and without phonons nothing is absorbed between the two.", "The transition across r²SCAN's least direct gap, at Γ, is forbidden or nearly so: its Kane energy 2|p|²/m is under 0.01 eV. The first transition at that point whose mean Kane energy is 1 eV or more lies 0.73 eV higher.", "Direct absorption that is under 1 per μm, but can still matter in a thick piece, begins at the least direct gap of 5.45 eV.", "Some polarisation reaches 1 per μm at 5.82 eV, and at 6.15 eV all of them do, a spread of 0.33 eV. By axis, it is first reached at 5.82 eV across c and 6.15 eV along c. In between, the strongest absorption falls back to 1.6 per μm, at 6.15 eV.", "Up to 12 eV, the mean ε₂, smoothed by 0.1 eV, has peaks of 2.3 at 7.4 eV, 2.6 at 8.4 eV, 3.3 at 10.8 eV and 3.1 at 11.7 eV.", "The onsets share the error of HSE06's gap. In our tests on crystals other than halides to which it gave 4 to 6 eV, HSE06 missed 14 measured band gaps by 0.4 eV on average, nearly always too narrow, and 28 edges of absorption by as much, either way."]}, "run_times": {"this_property": ["HSE06 single point (12 atoms, 32 k-points): 8 s on 16 vCPUs (AMD EPYC).", "r²SCAN single point with independent-particle optics (12 atoms, 108 k-points, 92 bands, k·p interpolation between the k-points): 22 s on 4 vCPUs (AMD EPYC).", "r²SCAN single point with independent-particle optics (12 atoms, 108 k-points, 1 k-point for the optics, 23 empty bands): 9 s on 4 vCPUs (AMD EPYC).", "Together these used 4.2 vCPU-minutes."]}}